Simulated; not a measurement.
{"material": "amorphous SiO₂/largely crystalline HfO₂ with an oxide layer of Ba, at 3.6×10¹⁴ cations/cm²", "family": "thinner and thicker dipole layers between amorphous silica and largely crystalline hafnia", "design": {"dopant": "Ba", "codopant": null, "share": 50, "cations": 4}, "added_cations_1e14_per_cm2": {"Ba": 3.63}, "method": "Learned potentials made this structure. NEP89 quenched the two films, and PET-MAD relaxed them, and then, with every mass set to 25 u, melted the middle of the stack at 5000 K, held it at 3200 K for 4.5 ps, cooled it to 1400 K in 9 ps and then to 100 K, and relaxed it. r²SCAN at 500 eV (PAW, Γ point, dipole correction) then relaxed it for up to 12 steps, towards 0.12 eV/Å. Atoms tagged 0 stayed where the potentials put them, and those tagged 2 moved as one body. The undoped stacks' and crystalline oxides' values were calculated beforehand in the DFT code, with the same PAW files. A threshold shift is the vacuum step of a blank, which is the same stack with a layer of HfO₂, less this stack's. The blank's layer has as many cations as this one. What HSE06 adds to the blank is taken from a blank with eight. No cell was tested for whether bonds still join the silica to the hafnia.", "check_against_measurements": "At this dose the method failed its check. With La, Al and Y, mean shifts from the blank were 0.165 V off, where predicting no shift gives 0.166, though the three came out in the measured order. From the stack with no layer, which wasn't the check's zero, they were 0.05 V off. The measured values were interpolated or scaled from other doses, and the other elements and quantities are unchecked at this one. No measured shift was compared for Ba.", "limits": "There is no silicon channel, gate metal or fixed charge, and the layer was put at the interface by hand. The potentials have no explicit long-range electrostatics. PET-MAD's energies favour large dipoles more than r²SCAN's do, so it probably exaggerates differences between layers. The slab's free faces can set its gap. The melt's height is fixed by an assumed volume for each oxide, which the added thickness mostly repeats.", "note": "This is one small glass. Its step scatters from glass to glass by 0.6 to 1.2 V, depending on the layer, so only the mean of many is a prediction. A state's shares are as the DFT code divides it among the atoms, and another division would give other shares.", "zero_of_the_shifts": "The blank only adds HfO₂ to HfO₂, which should shift nothing, yet its vacuum step lies 0.21 ± 0.05 V from that of the stack with no layer, for an unknown cause. So the zero of these shifts is unsure by about that much, and those from the blank were mostly more negative than the measured ones.", "threshold_shift_of_all_cells_V": {"mean": -0.871, "standard_error": 0.087, "cells": 127, "mean_from_the_stack_with_no_layer": -0.658}, "r2SCAN": {"vacuum_step_hafnia_less_silica_eV": -2.329, "slab_gap_eV": 1.778, "highest_filled_state_shares": {"O": 0.94, "Si": 0.05, "Hf": 0.0, "Ba": 0.01}, "lowest_empty_state_shares": {"O": 0.45, "Si": 0.0, "Hf": 0.55, "Ba": 0.0}, "threshold_shift_V": 0.338, "largest_force_left_eV_per_angstrom": 0.03, "dopants": {"Ba": {"effective_coordination_number": 5.63, "oxygen_bond_angstrom": 2.704, "share_of_its_oxygens_on_Si": 0.53, "share_of_its_oxygens_on_Hf": 0.53}}, "Si_O_Si_bridges": 42, "oxygens_on_one_Si": 12, "O_O_bonds": 0}, "structure_from_the_learned_potentials": {"cell_angstrom": [10.5, 10.5, 28.0], "elements": "O O O Si O O O Si Si Si O O O O Si O O O O O O O O O O Si Si O O O Si Si O Si O O Si O O O Si Si Si O Si O O Si O O O O O O O O Si O Si O O Si Si O Si O Si Si O Si O O O Hf O O Hf O O Hf O O O Hf O O Hf Hf Hf O O Hf Hf O O O Hf Hf O O O O O O O Hf O Hf Hf Hf O O O O O O O Hf O O Hf O O Hf O Hf O O O Hf Hf O Hf O O O O O O O O Hf Hf O Ba O Ba O Ba O Ba O", "tags": "10011101101011011000001010011010111000100000101001110010001011000011011122122111111212222111221121222212211112121222111122112111111121211222212111111111", "positions_angstrom": [[8.47, 1.702, 10.306], [8.244, 7.063, 5.106], [1.873, 1.411, 6.925], [2.848, 3.589, 13.685], [6.375, 3.021, 15.542], [2.184, 6.37, 10.139], [1.326, 9.439, 7.194], [7.192, 6.427, 11.098], [9.676, 2.521, 9.578], [7.905, 9.722, 8.401], [6.307, 3.49, 12.919], [9.821, 8.393, 6.384], [8.325, 6.173, 12.228], [1.872, 4.648, 14.459], [4.308, 3.884, 6.314], [2.712, 1.031, 11.255], [5.148, 3.474, 10.473], [9.495, 9.501, 8.731], [7.973, 9.884, 5.191], [5.726, 4.216, 5.591], [7.394, 2.097, 5.458], [3.8, 10.243, 7.42], [8.5, 4.223, 14.329], [7.485, 3.846, 7.508], [7.618, 5.951, 9.52], [7.238, 3.66, 5.895], [0.405, 1.994, 6.675], [0.425, 2.284, 10.587], [5.796, 5.704, 11.525], [1.698, 5.361, 7.661], [5.969, 9.187, 11.984], [2.68, 9.256, 8.042], [2.64, 3.577, 10.161], [3.013, 9.919, 11.072], [8.287, 1.964, 17.909], [7.784, 0.582, 7.521], [1.443, 4.853, 6.131], [3.001, 4.612, 5.62], [3.907, 4.419, 12.781], [8.394, 4.509, 5.116], [8.338, 4.94, 8.366], [3.43, 1.327, 7.315], [1.965, 6.646, 8.6], [0.536, 7.417, 8.657], [8.151, 0.233, 11.013], [4.382, 4.26, 7.918], [9.28, 4.081, 9.393], [0.031, 8.687, 7.787], [7.431, 8.528, 7.363], [2.406, 9.633, 9.587], [4.603, 9.614, 11.179], [9.478, 10.09, 11.598], [0.649, 3.451, 6.038], [0.347, 5.81, 5.327], [7.261, 10.016, 9.8], [4.195, 2.248, 6.227], [9.213, 5.822, 5.642], [9.158, 5.789, 7.269], [5.29, 4.242, 11.905], [9.852, 1.128, 5.794], [5.649, 8.728, 13.489], [1.943, 2.443, 11.073], [8.248, 0.815, 5.967], [3.086, 7.684, 7.982], [8.273, 8.459, 5.948], [10.147, 2.132, 8.07], [0.842, 4.365, 15.696], [4.024, 3.409, 9.302], [3.798, 1.894, 8.787], [6.926, 3.981, 14.353], [2.176, 9.112, 12.176], [6.755, 7.996, 11.153], [9.168, 1.068, 20.618], [5.244, 9.904, 21.319], [6.388, 5.547, 14.722], [3.97, 2.762, 22.516], [5.443, 6.225, 21.006], [4.789, 6.165, 18.807], [9.471, 8.041, 20.153], [5.945, 6.087, 16.66], [1.76, 1.036, 16.983], [9.901, 5.981, 18.912], [0.101, 2.968, 15.842], [2.864, 7.787, 22.263], [7.81, 9.405, 18.087], [1.076, 4.438, 20.823], [5.337, 2.692, 20.976], [7.798, 1.025, 22.154], [0.406, 6.434, 20.806], [10.21, 8.085, 17.33], [2.68, 9.689, 18.51], [6.614, 0.435, 18.427], [2.624, 4.441, 22.126], [3.424, 9.742, 22.711], [5.521, 0.726, 16.836], [7.205, 7.004, 19.943], [0.005, 2.636, 21.083], [3.314, 4.716, 18.505], [6.043, 8.173, 21.808], [6.892, 6.012, 22.504], [3.83, 4.345, 20.481], [6.358, 4.41, 20.599], [1.74, 4.635, 17.077], [8.758, 9.546, 22.117], [1.169, 8.382, 21.353], [0.811, 6.443, 17.565], [8.86, 3.778, 20.305], [2.25, 1.133, 18.892], [7.593, 3.652, 18.761], [8.019, 7.646, 21.678], [7.779, 7.173, 16.23], [9.166, 2.695, 22.636], [10.369, 5.688, 15.752], [1.493, 2.771, 22.688], [1.594, 6.196, 22.567], [1.148, 0.779, 21.148], [0.662, 2.418, 19.071], [8.433, 7.456, 18.273], [3.439, 2.653, 18.227], [6.959, 0.039, 12.156], [10.255, 9.875, 20.555], [3.897, 7.815, 20.605], [5.336, 9.558, 19.234], [10.215, 1.595, 17.265], [6.181, 0.082, 22.894], [8.621, 6.317, 14.471], [5.917, 2.611, 18.85], [0.217, 10.417, 18.708], [4.535, 4.568, 16.823], [3.946, 8.125, 18.437], [4.652, 2.508, 16.419], [9.436, 7.963, 13.994], [7.93, 4.338, 22.002], [5.08, 7.841, 16.773], [6.461, 0.964, 20.59], [2.039, 6.263, 19.246], [7.397, 5.358, 17.853], [6.691, 2.777, 22.484], [9.322, 6.071, 22.014], [3.847, 0.966, 20.64], [4.049, 6.053, 22.525], [1.213, 9.482, 16.817], [2.723, 1.161, 22.287], [2.381, 7.628, 17.052], [7.541, 9.615, 15.109], [1.904, 9.391, 15.05], [3.414, 7.695, 14.078], [3.515, 2.6, 14.78], [0.088, 7.602, 11.349], [9.983, 0.095, 16.036], [0.59, 0.331, 13.516], [1.826, 2.853, 12.661]]}, "structure_after_r2SCAN": {"cell_angstrom": [10.5, 10.5, 28.0], "elements": "O O O Si O O O Si Si Si O O O O Si O O O O O O O O O O Si Si O O O Si Si O Si O O Si O O O Si Si Si O Si O O Si O O O O O O O O Si O Si O O Si Si O Si O Si Si O Si O O O Hf O O Hf O O Hf O O O Hf O O Hf Hf Hf O O Hf Hf O O O Hf Hf O O O O O O O Hf O Hf Hf Hf O O O O O O O Hf O O Hf O O Hf O Hf O O O Hf Hf O Hf O O O O O O O O Hf Hf O Ba O Ba O Ba O Ba O", "tags": "10011101101011011000001010011010111000100000101001110010001011000011011122122111111212222111221121222212211112121222111122112111111121211222212111111111", "positions_angstrom": [[8.45, 1.771, 10.292], [8.244, 7.063, 5.106], [1.873, 1.411, 6.925], [2.921, 3.669, 13.541], [6.47, 3.15, 15.415], [2.192, 6.385, 10.138], [1.326, 9.439, 7.194], [7.188, 6.484, 10.98], [9.676, 2.55, 9.56], [7.905, 9.722, 8.401], [6.41, 3.494, 12.772], [9.821, 8.393, 6.384], [8.328, 6.265, 12.107], [2.001, 4.788, 14.296], [4.308, 3.884, 6.314], [2.739, 1.109, 11.217], [5.202, 3.442, 10.399], [9.495, 9.501, 8.731], [7.973, 9.884, 5.191], [5.726, 4.216, 5.591], [7.394, 2.097, 5.458], [3.8, 10.243, 7.42], [8.574, 4.309, 14.153], [7.485, 3.846, 7.508], [7.612, 5.986, 9.442], [7.238, 3.66, 5.895], [0.405, 1.994, 6.675], [0.435, 2.295, 10.555], [5.823, 5.727, 11.406], [1.698, 5.361, 7.661], [5.953, 9.215, 11.868], [2.68, 9.256, 8.042], [2.66, 3.637, 10.096], [3.013, 9.997, 11.014], [8.31, 2.096, 17.609], [7.784, 0.582, 7.521], [1.443, 4.853, 6.131], [3.001, 4.612, 5.62], [3.998, 4.451, 12.647], [8.394, 4.509, 5.116], [8.338, 4.94, 8.366], [3.43, 1.327, 7.315], [1.965, 6.646, 8.6], [0.536, 7.417, 8.657], [8.116, 0.309, 10.981], [4.382, 4.26, 7.918], [9.293, 4.111, 9.396], [0.031, 8.687, 7.787], [7.431, 8.528, 7.363], [2.368, 9.688, 9.56], [4.595, 9.67, 11.08], [9.426, 10.17, 11.594], [0.649, 3.451, 6.038], [0.347, 5.81, 5.327], [7.245, 10.076, 9.776], [4.195, 2.248, 6.227], [9.213, 5.822, 5.642], [9.158, 5.789, 7.269], [5.372, 4.252, 11.789], [9.852, 1.128, 5.794], [5.669, 8.703, 13.356], [1.957, 2.51, 10.998], [8.248, 0.815, 5.967], [3.086, 7.684, 7.982], [8.273, 8.459, 5.948], [10.147, 2.132, 8.07], [0.887, 4.471, 15.444], [4.045, 3.407, 9.27], [3.798, 1.894, 8.787], [7.004, 4.06, 14.184], [2.17, 9.2, 12.105], [6.732, 8.042, 11.017], [9.173, 1.215, 20.289], [5.249, 10.052, 20.99], [6.418, 5.612, 14.474], [3.975, 2.909, 22.187], [5.448, 6.372, 20.677], [4.806, 6.32, 18.484], [9.479, 8.187, 19.834], [5.94, 6.231, 16.361], [1.767, 1.177, 16.703], [9.906, 6.107, 18.609], [0.169, 3.06, 15.504], [2.869, 7.935, 21.933], [7.858, 9.546, 17.806], [1.081, 4.585, 20.494], [5.342, 2.839, 20.647], [7.803, 1.172, 21.825], [0.411, 6.581, 20.477], [10.22, 8.202, 17.035], [2.691, 9.826, 18.218], [6.662, 0.556, 18.123], [2.629, 4.588, 21.796], [3.43, 9.89, 22.382], [5.573, 0.809, 16.538], [7.212, 7.146, 19.621], [0.01, 2.783, 20.754], [3.329, 4.855, 18.191], [6.048, 8.32, 21.478], [6.897, 6.16, 22.174], [3.835, 4.492, 20.151], [6.363, 4.558, 20.27], [1.719, 4.725, 16.856], [8.763, 9.693, 21.787], [1.174, 8.53, 21.024], [0.825, 6.573, 17.271], [8.853, 3.918, 19.976], [2.247, 1.27, 18.593], [7.604, 3.792, 18.422], [8.024, 7.794, 21.348], [7.77, 7.329, 15.942], [9.171, 2.842, 22.306], [10.413, 5.785, 15.482], [1.498, 2.918, 22.359], [1.599, 6.344, 22.238], [1.153, 0.926, 20.818], [0.656, 2.558, 18.76], [8.45, 7.588, 17.952], [3.447, 2.793, 17.964], [6.911, 0.084, 12.104], [10.26, 10.022, 20.225], [3.902, 7.962, 20.275], [5.36, 9.694, 18.917], [10.228, 1.728, 16.954], [6.186, 0.229, 22.564], [8.661, 6.418, 14.238], [5.923, 2.752, 18.5], [0.227, 10.562, 18.397], [4.533, 4.706, 16.526], [3.957, 8.268, 18.114], [4.721, 2.612, 16.227], [9.575, 8.013, 13.813], [7.935, 4.486, 21.672], [5.072, 7.984, 16.455], [6.466, 1.111, 20.26], [2.055, 6.424, 18.949], [7.406, 5.496, 17.536], [6.696, 2.925, 22.155], [9.327, 6.218, 21.684], [3.852, 1.113, 20.311], [4.054, 6.2, 22.196], [1.232, 9.609, 16.543], [2.728, 1.308, 21.958], [2.392, 7.741, 16.741], [7.605, 9.766, 14.794], [2.006, 9.614, 14.832], [3.382, 7.773, 13.932], [3.578, 2.657, 14.61], [0.117, 7.709, 11.284], [10.004, 0.214, 15.76], [0.633, 0.539, 13.329], [1.836, 2.969, 12.567]]}, "run_times": ["melt and quench of 2 cells with the learned potential PET-MAD, 64 runs (152 atoms): 2,449 to 5,325 s each on 4 vCPUs (AMD EPYC, Intel Xeon).", "r²SCAN relaxation, 127 runs (152 atoms): 85 to 1,193 s each on 16 vCPUs (AMD EPYC, Intel Xeon).", "HSE06 single point, 4 runs (152 atoms): 328 to 542 s each on 16 vCPUs (AMD EPYC)."]}